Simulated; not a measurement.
{"formula": "Ba3ThSe5S2", "space_group": "Imm2", "property": "effective masses", "method": {"name": "r²SCAN+rVV10 without spin–orbit coupling or phonons, as the bare bands' conductivity masses, averaged over each edge's carriers at 300 K", "program": "The DFT code and BoltzTraP2 26.3.1", "known_error": "We have no test on the bands of thorium, whose masses depend strongly on the functional."}, "notes": ["A carrier's mass is the harmonic mean over directions.", "The distance to the next band is the least at one k-point, among the states within 0.1 eV of the edge.", "In reality an actinide's 5f bands are much changed by spin–orbit coupling and by correlation, which are left out, so the figures for any edge that is made of them are only a rough guide.", "Coordinates of k are in the reciprocal axes of the conventional cell.", "The remaining notes are on the crystal's structure and ground state.", "The gap in r²SCAN+rVV10 is typically 20 to 30% too narrow, by our tests."], "structure": {"cell": {"a": 5.818, "b": 12.45, "c": 9.342}, "sites": [["Ba", "2a", 0, 0, 0], ["Ba", "4d", 0, 0.2625, 0.2986], ["Th", "2b", 0, 0.5, 0.92], ["Se", "2a", 0, 0, 0.3603], ["Se", "4d", 0, 0.2652, 0.9537], ["Se", "4d", 0, 0.4046, 0.6177], ["S", "4c", 0.3196, 0, 0.7088]], "relaxed_in": "r²SCAN+rVV10", "starting_structure": "a calculated one, made by putting other elements into a structure from the Materials Project or the Crystallography Open Database and relaxing it with the learned potential PET-OMat"}, "values": {"electron_mass_mₑ": 0.76, "electron_masses_by_direction_mₑ": {"along a": 0.45, "along c": 0.87, "along b": 1.7}, "electron_density_of_states_mass_mₑ": 1.3, "effective_density_of_conduction_states_at_300_K_per_cm3": 3.8e+19, "conduction_bottom_at": "zone-boundary point k = (0.5, 0.5, 0)", "distance_to_the_next_conduction_band_eV": 0.11, "hole_mass_mₑ": 1.2, "hole_masses_by_direction_mₑ": {"along b": 0.7, "along a": 1.3, "along c": 4.2}, "hole_density_of_states_mass_mₑ": 2.1, "effective_density_of_valence_states_at_300_K_per_cm3": 7.7e+19, "valence_top_at": "near k = (0.53, 0, 0)", "distance_to_the_next_valence_band_eV": 0.23}, "ground_state": {"method": "r²SCAN+rVV10", "program": "dft", "energy_above_hull_meV_per_atom": 33, "magnetic_order": "none"}, "run_times": {"this_property": ["r²SCAN+rVV10 single point with band energies, 5 runs (11 atoms, 32 k-points): from 16 s (bands at 38 k-points) to 51 s (bands at 212 k-points) on 16 vCPUs (Intel Xeon), summing to 3.0 min.", "r²SCAN+rVV10 single point with band energies (11 atoms, 32 k-points, bands at 1 k-point): 26 s on 4 vCPUs (Intel Xeon).", "BoltzTraP2, band interpolation and Boltzmann transport (11 atoms, 5 bands, 456 irreducible k-points): 4 s on 4 vCPUs (Intel Xeon).", "Together these used 50 vCPU-minutes."]}}